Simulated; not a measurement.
{"formula": "CeNiGa6", "space_group": "P4/mmm", "property": "relaxed structure and formation energy", "method": {"name": "r²SCAN", "program": "dft", "known_error": "On alloys and other crystals with few anions or none in our tests, it missed measured formation enthalpies by 0.05 eV per atom and volumes by 1.5% on average."}, "notes": ["A learned potential took the relaxation's first steps, and DFT finished it. No distortion of lower symmetry was looked for, except any that an order of spins or orbitals brings, so the crystal may be unstable against one.", "The hull is built from a list of measured and predicted phases of these elements, in the same method. Most of those were relaxed by a learned potential and then loosely by DFT, which in a few left the potential's cell as it was.", "In our tests the cohesive energies of 22 transition metals missed by 0.4 eV per atom on average, and a compound carries its elements' errors in proportion.", "The states at the Fermi level are averaged over about 0.1 eV.", "A label such as Ga1 counts that element's sites, in the structure's order.", "The formation energy is relative to fcc Ce, ferromagnetic fcc Ni and α-Ga.", "Our list of phases has no other structure of this formula, so none was compared.", "r²SCAN leaves the 4f electron of trivalent Ce at the Fermi level, which can make an insulator a metal. A partly filled 4f shell has several states in r²SCAN, and a calculation can end in one that is up to 0.1 eV per atom above the lowest.", "r²SCAN can give a metal moments that are too large, or that the real one lacks, and can choose the wrong order.", "The moment on Ce is the spin alone, without the orbital moment, which opposes the spin and is usually larger."], "caution": "Some of these results are doubtful; see the notes after them.", "structure": {"cell": {"a": 4.253, "c": 7.821}, "sites": [["Ce", "1a", 0, 0, 0], ["Ni", "1b", 0, 0, 0.5], ["Ga", "2h", 0.5, 0.5, 0.1527], ["Ga", "4i", 0, 0.5, 0.3362]], "relaxed_in": "r²SCAN", "before_relaxation": {"source": "a calculated one from the Materials Project", "space_group": "P4/mmm", "cell": {"a": 4.228, "c": 7.792}, "sites": [["Ce", "1a", 0, 0, 0], ["Ni", "1b", 0, 0, 0.5], ["Ga", "2h", 0.5, 0.5, 0.1512], ["Ga", "4i", 0, 0.5, 0.3354]]}}, "values": {"formation_energy_eV_per_atom": -0.489, "energy_above_hull_meV_per_atom": 0, "cohesive_energy_eV_per_atom": 3.7, "band_gap_eV": 0.0, "states_at_fermi_level_per_eV_per_atom": 0.38, "unenhanced_sommerfeld_coefficient_mJ_per_K2_per_mol_of_atoms": 0.91, "density_g_per_cm3": 7.24, "volume_Å3_per_atom": 17.69, "magnetic_order": "antiferromagnetic", "kind_of_order_is_decided_in_this_method": false, "net_moment_μB_per_formula_unit": 0.0, "dimensions_of_bonding": 3, "is_polar": false, "nearest_neighbours_Å": {"Ga–Ga": 2.39, "Ni–Ga": 2.48, "Ce–Ga": 3.24}, "neighbours": {"Ce": "16 Ga (8 at 3.24 and 8 at 3.38 Å)", "Ni": "8 Ga at 2.48 Å [cube]", "Ga1": "5 Ga (1 at 2.39 and 4 at 2.57 Å) and 4 Ce at 3.24 Å", "Ga2": "2 Ni at 2.48 Å, 7 Ga (1 at 2.56, 2 at 2.57 and 4 at 3.01 Å) and 2 Ce at 3.38 Å"}, "shortest_distances_of_other_pairs_Å": {"Ce–Ni": 3.91}, "lowest_mixture_of_other_formulas": [{"formula": "Ce2NiGa10", "space_group": "I4/mmm", "share_of_atoms": 0.812, "formation_energy_eV_per_atom": -0.508, "structure_is_from": "the Materials Project"}, {"formula": "Ni3Ga7", "space_group": "R-3m", "share_of_atoms": 0.125, "formation_energy_eV_per_atom": -0.337, "structure_is_from": "our own calculations"}, {"formula": "Ni2Ga3", "space_group": "P-3m1", "share_of_atoms": 0.062, "formation_energy_eV_per_atom": -0.426, "structure_is_from": "the Materials Project"}], "energy_above_that_mixture_meV_per_atom": -7}, "notes_on_the_results": {"notes": ["The relaxed crystal is itself among the listed phases, one from the Materials Project, and the Materials Project or the COD lists a sample in its space group.", "The magnetic order is undecided, since the states that were compared may fill their orbitals differently."]}, "run_times": {"relaxation_and_ground_state": ["r²SCAN single point, 9 runs: from 13 s (8 atoms, 216 k-points, light settings) to 2.6 min (16 atoms, 108 k-points, spin-polarised, light settings) on 4 vCPUs (AMD EPYC), summing to 8.3 min.", "r²SCAN single point, 3 runs (16 atoms, spin-polarised): from 18 s (108 k-points, light settings) to 60 s (320 k-points) on 16 vCPUs (AMD EPYC), summing to 1.7 min.", "r²SCAN relaxation, 4 runs (spin-polarised): from 46 s (8 atoms, 294 k-points, 5 steps) to 2.2 min (16 atoms, 320 k-points, 4 steps) on 16 vCPUs (AMD EPYC), summing to 5.2 min.", "r²SCAN single point with band energies (16 atoms, 320 k-points, bands at 97 k-points, spin-polarised): 92 s on 16 vCPUs (AMD EPYC).", "Together these used 2.8 vCPU-hours."]}}